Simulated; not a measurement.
{"formula": "C22H28MnN4O6", "space_group": "P-1", "property": "Bader charges", "method": {"name": "r²SCAN+rVV10, with Bader's analysis of the density", "program": "our DFT code", "known_error": "In our tests on over 100 crystals, our DFT code's and VASP's mean charges of an element differed by 0.01 e in the median, and by about 0.3 e at most, in perchlorates, where our DFT code's match a calculation with all the electrons."}, "notes": ["Sites are numbered by element in the order of the structure's list, and are given only where an element's atoms differ by 0.05 e or more.", "A Bader charge is not an oxidation state: in a salt it's usually smaller, and in an alloy it also counts how the atoms share the space.", "Our own script averages the atoms' charges, and gives any maximum of the density on a bond between two like atoms of a non-metal or metalloid to those atoms.", "The remaining notes are on the crystal's structure and ground state.", "Without a U, the gap in r²SCAN+rVV10 of a compound with moments on an open d shell can be several times too narrow.", "r²SCAN+rVV10 can choose the wrong magnetic order, or give one to a crystal that really has none."], "caution": "The crystal's structure or ground state is in some doubt; see the notes after the results.", "values": {"mean_charges_e": {"N": -1.33, "H": 0.14, "Mn": 1.57, "C": 0.34, "O": -1.3}, "charges_of_unlike_sites_e": {"H1": 0.05, "H2": 0.02, "H3": 0.1, "H4": -0.01, "H5": 0.08, "H6": 0.1, "H7": 0.64, "H8": 0.13, "H9": 0.13, "H10": 0.0, "H11": 0.01, "H12": 0.63, "H13": 0.05, "H14": 0.02, "C1": 0.35, "C2": 0.42, "C3": 1.68, "C4": 1.06, "C5": -0.04, "C6": 0.03, "C7": 0.35, "C8": -0.05, "C9": 0.02, "C10": -0.03, "C11": 0.02}, "mean_basin_volumes_Å3": {"N": 13.1, "H": 5.6, "Mn": 10.2, "C": 9.1, "O": 16.7}}, "structure": {"cell": {"a": 5.539, "b": 9.225, "c": 10.6, "alpha": 92.86, "beta": 93.92, "gamma": 101.02}, "sites": [["N", "2i", -0.0107, 0.2242, 0.0869], ["N", "2i", 0.1281, 0.4435, 0.1852], ["H", "2i", 0.0698, 0.387, 0.4257], ["H", "2i", 0.1386, 0.9358, 0.5234], ["H", "2i", 0.1854, 0.4579, 0.8562], ["H", "2i", 0.2009, 0.7613, 0.4799], ["H", "2i", 0.1832, 0.6522, 0.2707], ["H", "2i", 0.2393, 0.3341, 0.6347], ["H", "2i", 0.2323, 0.123, 0.8278], ["H", "2i", 0.3662, 0.7364, 0.9784], ["H", "2i", 0.3498, 0.277, 0.1837], ["H", "2i", 0.3762, 0.1677, 0.4174], ["H", "2i", 0.4075, 0.8609, 0.6914], ["H", "2i", 0.4651, 0.0607, 0.8823], ["H", "2i", 0.4397, 0.6147, 0.1958], ["H", "2i", 0.4788, 0.1244, 0.6564], ["Mn", "1a", 0, 0, 0], ["C", "2i", 0.1068, 0.5558, 0.8654], ["C", "2i", 0.191, 0.6924, 0.9261], ["C", "2i", 0.1819, 0.9216, 0.2664], ["C", "2i", 0.1784, 0.3091, 0.1543], ["C", "2i", 0.2587, 0.4371, 0.4582], ["C", "2i", 0.2849, 0.8785, 0.4962], ["C", "2i", 0.2942, 0.5678, 0.2551], ["C", "2i", 0.354, 0.4087, 0.5771], ["C", "2i", 0.3829, 0.9382, 0.3741], ["C", "2i", 0.403, 0.5286, 0.3801], ["C", "2i", 0.4866, 0.8992, 0.6043], ["O", "2i", 0.0345, 0.1378, 0.7144], ["O", "2i", 0.2461, 0.9699, 0.1604], ["O", "2i", 0.3276, 0.1062, 0.9077]], "relaxed_in": "r²SCAN+rVV10", "starting_structure": "a measured one from the Crystallography Open Database"}, "ground_state": {"method": "r²SCAN+rVV10", "program": "our DFT code", "energy_above_hull_meV_per_atom": 139, "magnetic_order": "ferromagnetic", "kind_of_order_is_decided_in_this_method": false}, "notes_on_the_results": {"notes": ["The remaining notes are on the crystal's structure and ground state.", "The magnetic order is undecided, since the lowest states are too close to rank with confidence."]}, "run_times": {"this_property": ["Our DFT code, r²SCAN+rVV10 single point with Bader charges (61 atoms, 96 k-points, spin-polarised): 2.5 min on 16 vCPUs (AMD EPYC)."]}}